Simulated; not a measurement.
{"formula": "SrMg2Ge", "space_group": "P4/nmm", "property": "plasma frequency and Fermi velocity", "method": {"name": "r²SCAN", "program": "The DFT code and BoltzTraP2 26.3.1", "known_error": "In our tests on 28 metals, its plasma frequencies missed the measured ones by 13% in the median and were mostly too high, most of all in the magnets Fe and FeSn, at 1.7 and 2.6 times the measured."}, "notes": ["BoltzTraP2 interpolated the bands from 654 irreducible k-points. The sums over the Fermi surface are at 300 K, without spin–orbit coupling. The plasma frequency is Drude's, unscreened. All electrons are taken to have one mean free path λ, which isn't calculated. Correlations that make electrons heavier are left out."], "values": {"plasma_frequency_eV": 3.01, "rms_fermi_velocity_1e5_m_per_s": 7.97, "resistivity_times_mean_free_path_1e-16_ohm_m2": 43.8, "lowest_plasma_frequency_eV": 0.86, "highest_plasma_frequency_eV": 3.63, "resistivity_times_mean_free_path_along_best_axis_1e-16_ohm_m2": 30.0, "resistivity_times_mean_free_path_along_worst_axis_1e-16_ohm_m2": 553}, "structure": {"origin_choice": 2, "cell": {"a": 4.461, "c": 10.593}, "sites": [["Sr", "2c", 0.25, 0.25, 0.2518], ["Mg", "2a", 0.75, 0.25, 0], ["Mg", "2c", 0.25, 0.25, 0.5731], ["Ge", "2c", 0.25, 0.25, 0.8427]], "relaxed_in": "r²SCAN", "starting_structure": "a calculated one from the Alexandria database"}, "ground_state": {"method": "r²SCAN", "program": "dft", "energy_above_hull_meV_per_atom": 79, "magnetic_order": "none"}, "notes_on_the_results": {"notes": ["The plasma frequency is 3.63 eV in the ab plane and 0.86 along c, with a root mean square of 3.01. On their own k-mesh, these sums have 0.14 states per eV and atom at the Fermi level.", "The resistivity times λ is 30.0 × 10⁻¹⁶ Ω m² in the ab plane and 553 along c, with a harmonic mean of 43.8."]}, "run_times": {"this_property": ["r²SCAN single point with band energies, 2 runs (8 atoms, 256 k-points): 16 s (bands at 50 k-points) and 17 s (bands at 105 k-points) on 4 vCPUs.", "r²SCAN single point with band energies, 5 runs (8 atoms, 256 k-points): from 8 s (bands at 252 k-points) to 18 s (bands at 320 k-points) on 16 vCPUs, summing to 61 s.", "BoltzTraP2, band interpolation and Boltzmann transport, 4 runs (8 atoms, 5 bands): from 4 s (50 irreducible k-points) to 6 s (654 irreducible k-points) on 4 vCPUs (AMD EPYC), summing to 19 s.", "Together these used 20 vCPU-minutes."]}}